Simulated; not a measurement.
{"formula": "Ni3S8", "space_group": "R-3", "property": "orbital make-up of the electronic states", "method": {"name": "r²SCAN, with Löwdin's projections of the states", "program": "our DFT code", "known_error": "In our tests on 61 crystals, our DFT code and VASP agreed within 0.05 eV on a centre and 1 point on a share nine times in ten, but another choice of orbitals often changes a share by 10 to 60% of itself, and typically moves a centre by 0.1 eV, or by 0.3 for an early metal's d and 0.7 for a metal's p."}, "notes": ["Our DFT code projects the states on free atoms' orbitals, made orthogonal by Löwdin's method, and our own script averages over energy, so counts and shares are approximate.", "A shell's centre is the mean energy of the middle 80% of its filled states, over all its element's atoms, and its marks are the means around their 10% and 90% points. Its count includes its share of the bonds, so a formally empty shell has one too.", "Energies are from the Fermi level, and states are counted down to −12 eV, or −17 for S 3p. A shell may have gaps between its marks, so its centre is a mean and needn't be a level. Weight in a distant band can pull a mark far out, and the centre too.", "Densities of states are of both spins, and are converged to about 5%, except beside narrow peaks and in dips. Those at the Fermi level are averaged over about 0.1 eV, so beside a steep edge they take in its tail.", "The rest of the states lies in shells that aren't named, such as most elements' outer s, or in no orbital, as between the atoms. Most metals' empty p shells aren't projected on, so their neighbours' counts and shares take in part of that weight.", "The remaining notes are on the crystal's structure and ground state.", "Without a U, r²SCAN can turn an insulating sulfide or selenide with moments into a metal, as r²SCAN did GaV₄S₈ in our tests, though most such metals had no gap in HSE06 either.", "r²SCAN can give a metal moments that are too large, or that the real one lacks, and can choose the wrong order."], "caution": "The crystal's structure or ground state is in some doubt; see the notes after the results.", "structure": {"cell": {"a": 8.011, "c": 9.628}, "sites": [["Ni", "9d", 0.5, 0, 0.5], ["S", "6c", 0, 0, 0.1074], ["S", "18f", 0.0283, 0.267, 0.3678]], "relaxed_in": "r²SCAN", "starting_structure": "a calculated one from the Alexandria database"}, "values": {"filled_shells": {"Ni 3d": {"electrons_per_atom": 8.5, "centre_eV": -2.87, "lower_mark_eV": -4.9, "upper_mark_eV": -1.5}, "S 3p": {"electrons_per_atom": 4.3, "centre_eV": -4.3, "lower_mark_eV": -8.2, "upper_mark_eV": -1.1}}, "states_at_the_fermi_level_per_eV_per_atom": 0.32, "mean_states_per_eV_per_atom_in_ranges_from_the_fermi_level": {"−1.5 to 0 eV": 0.48, "−0.3 to 0 eV": 0.29, "0 to 0.3 eV": 0.27, "0 to 1.5 eV": 0.42}, "shares_at_the_fermi_level_percent": {"S 3p": 69, "Ni 3d": 26, "the rest": 5}, "states_at_the_fermi_level_per_eV_per_atom_of_its_element": {"Ni 3d": 0.31, "S 3p": 0.31}}, "ground_state": {"method": "r²SCAN", "program": "our DFT code", "energy_above_hull_meV_per_atom": 55, "magnetic_order": "ferrimagnetic", "kind_of_order_is_decided_in_this_method": false}, "notes_on_the_results": {"notes": ["Within 1.5 eV of the Fermi level the density of states, per eV and atom and averaged over about 0.1 eV, is highest (0.71) at +0.95 eV. It stays above half of that from +0.58 to +1.43 eV. Within 1.5 eV of the Fermi level it is lowest (0.22) at +0.35 eV.", "The remaining notes are on the crystal's structure and ground state.", "The magnetic order is undecided, since most of the net moment is that of Ni spins, alone or in chains or layers, on which the other spins' couplings largely cancel, and no order was obtained that differs only in that these alternate.", "In its magnetic order, a distortion strains the crystal by up to 0.3% and shifts atoms by up to 0.01 Å, which is averaged out in the structure that is given."]}, "run_times": {"this_property": ["Our DFT code, r²SCAN single point with density of states (11 atoms, 7×7×7 k-mesh, 12×12×12 k-mesh for the density of states, spin-polarised): 1.7 min on 16 vCPUs (AMD EPYC)."]}}